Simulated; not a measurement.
{"formula": "CoPd2Te2", "space_group": "Ibam", "property": "pair of antisites", "of": {"defect": "two of Co, Pd and Te on each other's sites", "charge": 0}, "method": {"name": "r²SCAN supercell, relaxed in a fixed cell", "program": "dft", "known_error": "It wasn't checked against measurement; in our tests larger cells changed it by up to 0.52 eV, and may change it by more where the two atoms aren't neighbours or leave their sites."}, "notes": ["The values leave out spin–orbit coupling.", "The remaining notes are on the crystal's structure and ground state.", "r²SCAN puts the magnetic metals Cr, Fe and Co too low in energy beside many of their compounds, so this crystal's energy above the hull may be too high."], "caution": "The crystal's structure or ground state is in some doubt; see the notes after the results.", "values": {"energy_to_exchange_two_nearby_atoms_eV": null}, "structure": {"cell": {"a": 6.307, "b": 11.152, "c": 5.219}, "sites": [["Co", "4a", 0, 0, 0.25], ["Pd", "8j", 0.1319, 0.3935, 0], ["Te", "8j", 0.2163, 0.1422, 0]], "relaxed_in": "r²SCAN", "starting_structure": "a calculated one from the Materials Project"}, "ground_state": {"method": "r²SCAN", "program": "dft", "energy_above_hull_meV_per_atom": 72, "magnetic_order": "antiferromagnetic", "kind_of_order_is_decided_in_this_method": false}, "notes_on_the_results": {"notes": ["Its energy isn't settled. It changes the moments of atoms over 5.4 Å away by up to 0.8 μB, so the supercell has left the crystal's magnetic state. In a supercell of 60 atoms that repeats every 10.4 Å, the calculation gave 0.80 eV for the exchange of Co–Pd (2.91 Å). The cell's net moment changed by 0.05 μB. A lone swap's energy in this crystal may be very different, so nothing here counts as a value. A learned potential (PET-OMat) gave DFT its first guess. Another Pd–Te (2.65 Å), Pd–Te (2.81 Å), another Pd–Te (2.81 Å), Pd–Te (2.93 Å), Pd–Te (2.94 Å) and another Pd–Te (3.71 Å) don't count, since on relaxing one of the two atoms goes back to its own site.", "The remaining notes are on the crystal's structure and ground state.", "The magnetic order is undecided, since the lowest states are too close to rank with confidence. DFT often gives a metal weak moments that the real one lacks, so this one's may not be real."]}, "run_times": {"this_property": ["The learned potential PET-OMat, relaxations of a supercell with an antisite pair, 2 runs (60 atoms): 31 s (6 defect positions) and 73 s (12 defect positions) on 16 vCPUs.", "r²SCAN relaxation in a fixed cell, 11 runs (60 atoms, 18 k-points, spin-polarised): from 3.2 min (4 steps) to 33 min (33 steps) on 16 vCPUs (AMD EPYC), summing to 2.7 h.", "r²SCAN single point, 25 runs (spin-polarised): from 23 s (20 atoms, 54 k-points) to 24 min (60 atoms, 150 k-points) on 16 vCPUs (AMD EPYC), summing to 2.9 h.", "r²SCAN relaxation in a fixed cell, with its SCF unconverged, 5 runs (60 atoms, 18 k-points, spin-polarised): from 41 min to 4.2 h (9 steps) on 16 vCPUs (AMD EPYC), summing to 11 h.", "r²SCAN relaxation in a fixed cell, out of memory, 3 runs (60 atoms, 18 k-points, spin-polarised): 5 to 8 s each on 32 vCPUs (AMD EPYC), summing to 20 s.", "r²SCAN relaxation in a fixed cell, unfinished (60 atoms, 18 k-points, spin-polarised): 5.0 h on 16 vCPUs (Intel Xeon).", "Together these used 340 vCPU-hours.", "Its runs, timed or not, include those on the perfect crystal."]}}